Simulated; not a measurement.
{"formula": "K2AcNpO6", "space_group": "P2_1/c", "property": "band gap", "method": {"name": "HSE06, without phonons or spin–orbit coupling, but for the values that name the coupling", "program": "dft", "known_error": "In our three tests on gaps that end in an empty f level, HSE06 without spin–orbit coupling lay 0 to 1.1 eV above the measured optical gap."}, "notes": ["The change that spin–orbit coupling makes to the gap is from HSE06 made self-consistent with it."], "values": {"band_gap_eV": 3.04, "gap_type": "direct", "valence_top_at": "Γ", "conduction_bottom_at": "Γ", "least_direct_gap_eV": 3.04, "band_gap_with_spin_orbit_eV": 2.47, "gap_type_with_spin_orbit": "indirect", "least_direct_gap_with_spin_orbit_eV": 2.52}, "structure": {"cell": {"a": 6.25, "b": 6.258, "c": 10.816, "beta": 125.13}, "sites": [["K", "4e", 0.2542, 0.0201, 0.7504], ["Ac", "2a", 0, 0, 0], ["Np", "2d", 0.5, 0, 0.5], ["O", "4e", 0.2148, 0.013, 0.2762], ["O", "4e", 0.2759, 0.6935, 0.0307], ["O", "4e", 0.3423, 0.2435, 0.033]], "relaxed_in": "r²SCAN", "starting_structure": "a calculated one from the Alexandria database"}, "ground_state": {"method": "r²SCAN", "program": "dft", "energy_above_hull_meV_per_atom": 27, "band_gap_eV": 1.3, "band_gap_with_spin_orbit_eV": 0.82, "magnetic_order": "none"}, "run_times": {"this_property": ["HSE06 single point with band energies (20 atoms, 40 k-points, bands at 4 k-points): 7.1 min on 32 vCPUs (Intel Xeon).", "HSE06 single point with band energies (20 atoms, 12 k-points, bands at 1 k-point): 1.8 min on 16 vCPUs (Intel Xeon).", "HSE06+SOC single point with band energies (20 atoms, 12 k-points, bands at 1 k-point): 8.1 min on 32 vCPUs (Intel Xeon).", "Together these used 8.6 vCPU-hours."]}}